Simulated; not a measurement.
{"formula": "Zr2Rh", "space_group": "I4/mcm", "property": "phonon-limited electrical resistivity", "method": {"name": "An attempt at harmonic phonons and their coupling to the electrons by linear response in r²SCAN, without spin–orbit coupling", "program": "dft", "known_error": "In our tests, several metals that have been made had an imaginary phonon in PBEsol, and of the 48 that didn't, three had one in r²SCAN."}, "notes": ["The remaining notes are on the crystal's structure and ground state.", "A real form can lie above another if it is made at high pressure or temperature. DFT can also misrank two forms, as r²SCAN puts rutile above anatase, and hcp Co above bcc."], "values": {"resistivity_300K_microohm_cm": null}, "structure": {"cell": {"a": 6.487, "c": 5.669}, "sites": [["Zr", "8h", 0.1675, 0.6675, 0], ["Rh", "4a", 0, 0, 0.25]], "relaxed_in": "r²SCAN", "starting_structure": "a calculated one from the Materials Project"}, "ground_state": {"method": "r²SCAN", "program": "dft", "energy_above_hull_meV_per_atom": 7, "magnetic_order": "none"}, "notes_on_the_results": {"notes": ["No value is given. Its phonons are real at the calculated wavevectors but come out imaginary between them, as they do in a crystal that is nearly unstable, or on a mesh that is too coarse. One such is 3.1i meV, which may be a real instability or the interpolation's fault. There were 4 runs, in which the phonons' mesh, the k-points and the Fermi surface's mesh stood for supercells of the following widths. At 11, 34 and 91 Å, some phonons came out imaginary between the calculated wavevectors. At 16, 32 and 97 Å, the same happened. At 19, 39 and 117 Å, a calculated phonon was imaginary, at 0.8i meV. At 22, 43 and 97 Å, some phonons came out imaginary between the calculated wavevectors. No larger mesh was tried, by our limits on a calculation's memory and time.", "The remaining notes are on the crystal's structure and ground state.", "The crystal lies 7 meV per atom above another structure of this formula, one built by analogy with a form of Ti₂Rh, in space group I4/mmm."]}, "run_times": {"this_property": ["r²SCAN single point, 2 runs (6 atoms): 5 s (72 k-points) and 9 s (9×9×9 k-mesh) on 4 vCPUs (AMD EPYC).", "r²SCAN relaxation (6 atoms, 7×7×7 k-mesh, 2 steps): 8 s on 4 vCPUs (AMD EPYC).", "r²SCAN DFPT electron–phonon coupling with its ground state, Boltzmann resistivity and Eliashberg equations, completed despite an imaginary phonon, 3 runs (6 atoms): from 4.3 min (6×6×6 k-mesh, 3×3×3 q-mesh, 18×18×18 fine k- and q-mesh) to 50 min (432 k-points, 16-point q-mesh, 8,192-point fine k- and q-mesh) on 60 vCPUs (Intel Xeon), summing to 61 min.", "r²SCAN DFPT electron–phonon coupling with its ground state, Boltzmann resistivity and Eliashberg equations, stopped early after an imaginary phonon (6 atoms, 360 k-points, 45-point q-mesh): 25 min on 60 vCPUs (Intel Xeon).", "Together these used 87 vCPU-hours."]}}